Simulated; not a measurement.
{"formula": "Cu2ZnSnS4", "space_group": "I-42m", "property": "spin–orbit splittings at the band edges", "method": {"name": "r²SCAN with spin–orbit coupling", "program": "dft", "known_error": "In our tests on 11 semiconductors with no atom heavier than tellurium, r²SCAN's split-off energies were typically 5% under the measured ones (in Carrier and Wei, arXiv:cond-mat/0403409), while its gaps are usually too narrow, and its spin splittings have had only one test against measurement (Sakano et al., arXiv:1205.3005)."}, "notes": ["The bands, and so the gap, were made self-consistent with spin–orbit coupling, with no atom moved.", "The remaining notes are on the crystal's structure and ground state.", "The ground state's two gaps alone don't show whether spin–orbit coupling has inverted the bands.", "r²SCAN puts Cu's and Ag's filled d levels too high, so such a compound's gap is typically 0.6 to 1.1 eV too narrow, and can close."], "caution": "Some of these results are doubtful; see the notes after them.", "structure": {"cell": {"a": 5.404, "c": 10.857}, "sites": [["Cu", "4d", 0, 0.5, 0.25], ["Zn", "2a", 0, 0, 0], ["Sn", "2b", 0, 0, 0.5], ["S", "8i", 0.2425, 0.2425, 0.1328]], "relaxed_in": "r²SCAN", "starting_structure": "a calculated one from the Materials Project"}, "values": {"r²SCAN_gap_without_the_coupling_eV": 0.34, "r²SCAN_gap_with_the_coupling_eV": 0.32, "valence_top_at": "Γ", "conduction_bottom_at": "Γ", "valence_spin_splitting_meV": 0, "valence_spin_splitting_coefficient_α_eV_Å": 0.08, "conduction_spin_splitting_meV": 2, "conduction_spin_splitting_coefficient_α_eV_Å": 0.26}, "ground_state": {"method": "r²SCAN", "program": "dft", "energy_above_hull_meV_per_atom": 5, "magnetic_order": "none"}, "notes_on_the_results": {"notes": ["r²SCAN's gap with the coupling, 0.32 eV, is well under HSE06's with spin–orbit coupling, 1.15, which can make the spin splittings many times too large.", "Without the coupling, the valence edge at Γ has three levels within 172 meV. With it, the second pair of levels there lies 40 meV lower than the first, and the third 194 meV lower. The closest fit to one threefold level has a split-off energy of 54 meV. That doesn't count as a value, since unrelated levels can fit an energy so far under their spread by chance.", "Without the coupling, the conduction edge isn't a threefold level that lies clear of the other bands, so it gets no split-off energy.", "Spins at the valence edge: the band's two branches lie within 1 meV of each other. Near Γ they part by 2αk, with a linear coefficient α of 0.08 eV Å across [0 0 1] and next to nothing along it. The two branches carry next to no spin. What they have is about 1% of a full spin, and its share on one axis, 50%, doesn't count.", "Spins at the conduction edge: the band's two branches lie 1.6 meV apart. The edge lies 0.003 Å⁻¹ from Γ, where time reversal makes them meet, and under 1 meV lower than the band there. Near Γ they part by 2αk, with a linear coefficient α of 0.26 eV Å across [0 0 1] and next to nothing along it. The spins turn the opposite way to k as k goes round the point, in Dresselhaus's pattern. Their component along any one axis makes up at most 50% of their squared length, with each direction of k weighted by its splitting squared."]}, "run_times": {"this_property": ["r²SCAN+SOC single point with band energies (8 atoms, 5×5×5 k-mesh, with a search for the band edges): 43 s on 16 vCPUs (AMD EPYC)."]}}